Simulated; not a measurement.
{"formula": "La6Al2SiSe14", "space_group": "P3", "property": "refractive index and optical absorption", "method": {"name": "r²SCAN+rVV10 by independent particles, moved to HSE06's gap, without excitons, local fields, phonons or spin–orbit coupling", "program": "dft", "known_error": "In our tests on 54 crystals with direct gaps over 1.2 eV, it missed the refractive index measured below the gap by 3% on average, while Abbe numbers were about a quarter too high, and absorption near the edge was often only half the measured."}, "notes": ["r²SCAN+rVV10 misplaces the f levels of La, so the transitions from or to them are unreliable.", "The onsets share the error of HSE06's gap. In our tests on 150 semiconductors to which it gave 1 to 4 eV, HSE06 missed the measured gap by 0.3 eV on average, and was up to about 1 eV too narrow in ionic ones.", "Coordinates of k are in the reciprocal axes of the conventional cell.", "The remaining notes are on the crystal's structure and ground state.", "The gap in r²SCAN+rVV10 is typically 20 to 30% too narrow, by our tests."], "caution": "Some of these results are doubtful; see the notes after them.", "structure": {"cell": {"a": 10.645, "c": 6.149}, "sites": [["La", "3d", 0.1064, 0.2995, 0], ["La", "3d", 0.4659, 0.4363, 0.5136], ["Al", "1a", 0, 0, 0.5901], ["Al", "1b", "1/3", "2/3", 0.7364], ["Si", "1c", "2/3", "1/3", 0.094], ["Se", "1a", 0, 0, 0.2113], ["Se", "1c", "2/3", "1/3", 0.7288], ["Se", "3d", 0.0982, 0.5758, 0.9699], ["Se", "3d", 0.1818, 0.4287, 0.5038], ["Se", "3d", 0.2383, 0.1473, 0.7328], ["Se", "3d", 0.4403, 0.189, 0.234]], "relaxed_in": "r²SCAN+rVV10", "starting_structure": "a guess, made by putting other elements into another crystal's structure, and relaxing or resizing it with learned potentials"}, "values": {"refractive_index_at_long_wavelengths": 2.68, "electronic_permittivity": 7.17, "refractive_index_at_589_nm": 2.9, "refractive_index_at_589_nm_by_polarisation": {"across c": 2.91, "along c": 2.86}, "birefringence_at_long_wavelengths": 0.044, "birefringence_at_589_nm": 0.053, "abbe_number": null, "onset_of_direct_absorption_at_1_per_μm_eV": 2.8, "onset_above_band_gap_eV": 0.4, "onset_of_direct_absorption_at_10_per_μm_eV": 3.31, "direct_absorption_at_589_nm_per_μm": 0, "efficiency_of_an_ideal_solar_cell_0.5_μm_thick_by_direct_absorption_percent": 6.5}, "ground_state": {"method": "r²SCAN+rVV10", "program": "dft", "energy_above_hull_meV_per_atom": 0, "magnetic_order": "none"}, "notes_on_the_results": {"notes": ["Every transition is moved up by 0.45 eV, which makes the least direct gap 2.67 eV, as in HSE06. The band gap in HSE06 is 2.40 eV, and without phonons nothing is absorbed between the two.", "The transition across r²SCAN+rVV10's least direct gap, at a point near k = (0.25, 0.25, 0), is weak: its Kane energy 2|p|²/m is 0.06 eV, as a mean over polarisations (0.06 across c and 0.08 along c). The first transition at that point whose mean Kane energy is 1 eV or more lies 0.99 eV higher.", "The polarisations' onsets lie close together: their spread, from where one reaches 1 per μm to where all do, is 0.03 eV.", "Up to 10 eV, the mean ε₂, smoothed by 0.1 eV, has a peak of 11 at 6.0 eV.", "The mean index rises by 0.2141 from 656 to 486 nm, for an Abbe number of 8.9, which doesn't count, since the crystal absorbs at or near those wavelengths.", "Sunlight (AM1.5G) offers 7.5 mA/cm² above the band gap of 2.40 eV, of which a film 500 nm thick on a mirror, with no reflection at its front, absorbs 3.4 by direct transitions. With only the radiative loss of a perfect absorber with that gap, a film's efficiency would be 6.5%.", "Spin–orbit coupling, which is left out, narrows the least direct gap by 0.09 eV, and may move the onsets by as much."]}, "run_times": {"this_property": ["HSE06 single point with band energies (23 atoms, 18 k-points, bands at 4 k-points): 99 s on 16 vCPUs (AMD EPYC).", "r²SCAN+rVV10 single point with independent-particle optics (23 atoms, 36 k-points, 331 bands, k·p interpolation between the k-points): 74 s on 16 vCPUs (AMD EPYC).", "r²SCAN+rVV10 single point with independent-particle optics (23 atoms, 36 k-points, 1 k-point for the optics, 113 empty bands): 47 s on 16 vCPUs (AMD EPYC).", "Together these used 59 vCPU-minutes."]}}